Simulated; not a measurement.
{"title": "The residual resistivity of MoSi2 (C11b) with vacancies on sites of Mo, 5.8 for each 100 of all its sites, which is 17% of its Mo sites", "composition, at.%": {"Mo": 29.2, "Si": 70.8}, "the perfect crystal": "MoSi2 (C11b), I4/mmm (139)", "series": ["The residual resistivity of MoSi2 (C11b) with vacancies on sites of Mo", "The residual resistivity of MoSi2 (C11b) with defects, about 6 for each 100 of all the crystal's sites", "The residual resistivity of silicides with vacancies on sites of the other element, about 6 for each 100 of all the crystal's sites"], "method": "The Kubo–Greenwood formula, summed by our own script on the levels and velocities of plane-wave PAW DFT in VASP 6.6.1, in r²SCAN, PBEsol and LDA, all on structures that PBEsol relaxed at 400 eV on 2×2×2 k-points. Each method has one self-consistent run on each cell, on 8 other inequivalent k-points, at 400 eV, with a Gaussian smearing of 0.1 eV and the PBE PAW datasets Si and Mo. The runs have no spin, and no moments were tried. A periodic cell conducts perfectly by itself, so each one's conductivity, as a mean over directions, was summed with an added scattering rate η of 0.1 to 0.5 eV (a Lorentzian's half width), and fitted to 1/(ρ + aη) + cη. The result is the cells' mean ρ, and the extrapolation is our own. The atoms are at rest, so it leaves out phonons, as well as grain boundaries, surfaces, spin–orbit coupling and localisation beyond the cell.", "structures found by": "Three supercells of different shapes each had 63 Mo and 126 Si sites. In each, 11 random Mo atoms were taken out. Each cell was shaken and relaxed on the learned potential PET-MAD, and PBEsol then relaxed its atoms and its cell. The disorder is frozen in, and wasn't annealed. We didn't calculate whether the crystal would hold so much, or would hold it in this form, so a real film may instead have other defects, clusters or a second phase.", "our tests": "We compared about 680 of our results with about 3 defects for each 100 sites, in PBEsol, with the dilute limit by another method and program, which they needn't match exactly. In hosts with ample carriers, about 530 defects with no spin gave a median of 0.99 times that limit, with four fifths between 0.78 and 1.22 times, and all between 0.3 and 2.5. Another 70 weak scatterers, whose limit is under 5 µΩ·cm, gave 0.8 to 2.3 times, and 34 that were run with spin 0.2 to 1.9. In semimetals and other hosts with few carriers, 46 gave 0.1 to 3.3 times. That leaves out the cases that we call unresolved and ten whose guests lay in another place, and no larger amount was compared. The functionals share these errors, so their spread is no bound on them.", "lab check": "This method narrowly passed its lab check on crystals. r²SCAN (or PBEsol, for three with moments) was off by a factor of 1.32 on average, where our limit for passing is 1.35, against the measured residual resistivities of 21 crystals with 2 to 26% of vacancies or solutes. It gave 0.6 to 1.3 times the measured value, but 3.5 times for one nitride whose perfect crystal is unstable. It put in the right order all ten pairs that differ only in amount, and whose measured values differ by over 20%. None had interstitials or exchanged atoms, and none was of NiAl, TiN, Ru, Mo, Rh or Ir.", "doubts": ["Some of these results are doubtful; see the notes after them."], "results": {"r²SCAN": {"the residual resistivity, in µΩ·cm": 1370, "the same from each cell alone, µΩ·cm": [1060, 1860, 1190], "the same from η of 0.2 to 0.6 eV, µΩ·cm": 1200, "the same for the perfect crystal, which should give zero, µΩ·cm": 3.7, "states at the Fermi level, per eV and atom": 0.097, "the perfect crystal's states there": 0.068}, "PBEsol": {"the residual resistivity, in µΩ·cm": 1290, "the same from each cell alone, µΩ·cm": [1060, 1640, 1170], "the same from η of 0.2 to 0.6 eV, µΩ·cm": 1100, "the same for the perfect crystal, which should give zero, µΩ·cm": 3.2, "states at the Fermi level, per eV and atom": 0.11, "the perfect crystal's states there": 0.081}, "LDA": {"the residual resistivity, in µΩ·cm": 1240, "the same from each cell alone, µΩ·cm": [1020, 1580, 1110], "the same from η of 0.2 to 0.6 eV, µΩ·cm": 1060, "the same for the perfect crystal, which should give zero, µΩ·cm": 3.1, "states at the Fermi level, per eV and atom": 0.11, "the perfect crystal's states there": 0.082}}, "the methods' range, as % of their mean": 10, "the resistivity over the number of defects for each 100 of all the sites, µΩ·cm": {"r²SCAN": 240, "PBEsol": 220, "LDA": 210}, "each element's rough share of the states at the Fermi level within the atoms' spheres, in r²SCAN, %": {"Mo": 68, "Si": 32}, "the relaxed cells, in PBEsol": {"density, g/cm³": 5.74, "the perfect crystal's density, g/cm³": 6.35, "swelling over the perfect crystal with as many sites, % by volume (unsure by 0.5 points or more)": -1.5, "the largest principal strain of any cell against the perfect crystal, at equal volumes, % (unsure by up to 2 points)": 1.0, "rms move of the atoms from their sites, Å": 0.1, "shortest and typical distance from an atom of the first element to the nearest of the second, Å": {"Mo–Mo": [3.1, 3.14], "Mo–Si": [2.48, 2.56], "Si–Si": [2.33, 2.55]}}, "the first cell": {"vectors, Å": [[-11.033, 4.779, 3.928], [6.286, 9.515, 7.853], [1.565, 7.922, -11.764]], "atoms, Å": [["Si", 1.72, 7.76, -9.08], ["Si", 1.37, 8.08, -6.61], ["Si", -1.44, 11.16, -9.06], ["Si", -1.7, 11.07, -6.51], ["Si", -1.49, 4.87, -1.21], ["Si", -1.44, 4.81, 1.29], ["Si", -0.08, 6.27, -5.2], ["Si", -0.15, 6.22, -2.73], ["Si", 1.17, 10.73, -9.03], ["Si", 1.82, 11.45, -6.65], ["Si", 1.54, 4.77, -1.27], ["Si", 1.47, 4.78, 1.27], ["Si", -6.36, 12.68, -5.18], ["Si", -6.41, 12.64, -2.66], ["Si", -6.19, 6.49, 2.76], ["Si", -6.31, 6.41, 5.22], ["Si", -4.83, 7.88, -1.21], ["Si", -4.84, 7.85, 1.23], ["Si", -3.32, 9.38, -5.17], ["Si", -3.24, 9.44, -2.62], ["Si", -3.19, 12.71, -5.22], ["Si", -3.17, 12.71, -2.6], ["Si", -3.25, 6.44, 2.68], ["Si", -1.5, 14.19, -6.58], ["Si", -1.54, 7.9, -1.28], ["Si", -1.53, 7.91, 1.31], ["Si", -0.01, 9.55, -5.23], ["Si", -0.02, 9.51, -2.63], ["Si", -0.05, 12.64, -5.24], ["Si", -0.04, 12.67, -2.66], ["Si", -0.04, 6.3, 2.68], ["Si", 1.53, 14.14, -6.62], ["Si", 1.45, 7.83, -1.27], ["Si", 1.49, 7.88, 1.29], ["Si", 3.11, 9.5, -5.22], ["Si", 3.09, 9.49, -2.6], ["Si", 3.19, 12.69, -5.13], ["Si", 3.12, 12.68, -2.6], ["Si", 3.1, 6.28, 2.65], ["Si", 3.11, 6.31, 5.18], ["Si", -7.95, 11.16, -1.26], ["Si", -7.91, 11.12, 1.32], ["Si", -8.0, 8.06, 6.59], ["Si", -6.36, 15.91, -2.63], ["Si", -6.29, 9.52, 2.65], ["Si", -6.25, 9.47, 5.2], ["Si", -4.72, 11.11, -1.29], ["Si", -4.72, 11.12, 1.31], ["Si", -3.17, 15.84, -5.2], ["Si", -3.16, 15.84, -2.61], ["Si", -3.2, 9.47, 2.65], ["Si", -3.24, 9.47, 5.18], ["Si", -1.58, 11.11, -1.27], ["Si", -1.56, 11.14, 1.28], ["Si", -1.58, 7.95, 6.54], ["Si", -0.02, 15.86, -2.65], ["Si", -0.01, 9.54, 2.63], ["Si", -0.01, 9.54, 5.24], ["Si", 1.48, 11.14, -1.27], ["Si", 1.51, 11.17, 1.28], ["Si", 3.11, 15.84, -5.23], ["Si", 3.13, 15.85, -2.61], ["Si", 3.09, 9.51, 2.61], ["Si", 3.14, 9.52, 5.22], ["Si", 4.7, 11.08, -1.28], ["Si", 4.69, 11.08, 1.29], ["Si", 6.27, 15.83, -5.22], ["Si", 6.29, 15.85, -2.61], ["Si", -6.34, 12.71, 2.64], ["Si", -6.36, 12.7, 5.24], ["Si", -4.76, 14.27, -1.29], ["Si", -4.72, 14.28, 1.31], ["Si", -4.72, 17.45, -1.28], ["Si", -4.71, 17.47, 1.31], ["Si", -4.73, 11.14, 6.56], ["Si", -4.71, 11.13, 9.15], ["Si", -3.12, 12.72, 2.63], ["Si", -3.13, 12.73, 5.23], ["Si", -1.49, 14.27, -1.27], ["Si", -1.37, 14.34, 1.26], ["Si", -1.53, 17.4, -1.25], ["Si", -1.57, 17.44, 1.29], ["Si", -1.61, 11.11, 6.55], ["Si", -1.58, 11.13, 9.15], ["Si", -0.02, 12.67, 2.68], ["Si", -0.01, 12.68, 5.24], ["Si", 1.43, 14.26, -1.27], ["Si", 1.38, 14.26, 1.25], ["Si", 1.5, 17.4, -1.26], ["Si", 1.49, 17.34, 1.24], ["Si", 1.61, 11.14, 6.56], ["Si", 1.59, 11.12, 9.17], ["Si", 3.17, 12.75, 2.66], ["Si", 3.24, 12.8, 5.21], ["Si", 4.69, 14.26, -1.31], ["Si", 4.68, 14.25, 1.27], ["Si", 4.72, 17.46, -1.25], ["Si", -1.54, 8.01, -6.59], ["Si", 4.72, 11.09, 6.54], ["Si", -1.59, 1.5, 1.22], ["Si", 6.26, 12.74, 2.65], ["Si", -0.04, 3.21, -2.65], ["Si", -4.73, 14.29, 6.55], ["Si", -4.72, 14.29, 9.15], ["Si", -3.15, 15.85, 2.62], ["Si", -3.18, 15.89, 5.24], ["Si", -3.13, 12.73, 10.47], ["Si", -7.85, 11.11, -6.57], ["Si", -1.49, 14.38, 6.59], ["Si", -7.79, 4.86, 1.27], ["Si", 0.12, 15.99, 2.74], ["Si", -6.19, 6.47, -2.69], ["Si", -6.29, 3.2, 2.61], ["Si", -4.74, 11.12, -6.52], ["Si", -4.73, 4.78, -1.26], ["Si", -4.7, 4.75, 1.3], ["Si", -3.01, 6.2, -5.19], ["Si", -3.3, 6.49, -2.65], ["Si", -3.09, 19.1, 2.66], ["Si", -9.39, 9.58, -2.65], ["Si", -9.45, 6.37, 2.61], ["Si", -9.46, 6.39, 5.25], ["Si", -7.83, 7.91, -1.27], ["Si", -7.89, 7.95, 1.3], ["Si", -6.16, 9.4, -5.16], ["Si", -6.53, 9.76, -2.68], ["Mo", -4.73, 14.28, 11.77], ["Mo", -3.1, 3.18, 0.02], ["Mo", -0.03, 6.31, -7.85], ["Mo", 0.0, 3.14, 0.01], ["Mo", 1.56, 4.76, -3.93], ["Mo", -7.86, 4.78, 3.92], ["Mo", -3.16, 9.52, -7.85], ["Mo", -4.73, 4.77, 3.92], ["Mo", -3.14, 6.34, 0.03], ["Mo", -1.6, 7.94, -3.93], ["Mo", 1.53, 7.92, -3.92], ["Mo", 3.13, 9.53, -7.83], ["Mo", 3.11, 6.33, 0.01], ["Mo", -7.89, 7.97, 3.93], ["Mo", -6.34, 9.55, 0.01], ["Mo", -4.75, 11.13, -3.9], ["Mo", -3.18, 9.5, 0.02], ["Mo", -1.62, 11.08, -3.92], ["Mo", -1.58, 7.96, 3.95], ["Mo", -0.02, 9.51, 0.0], ["Mo", 1.55, 11.1, -3.95], ["Mo", 1.55, 7.91, 3.93], ["Mo", 3.11, 9.51, 0.0], ["Mo", -6.3, 15.87, 0.03], ["Mo", 4.71, 7.95, 3.93], ["Mo", -6.32, 12.69, 0.01], ["Mo", -4.77, 14.28, -3.92], ["Mo", -4.74, 17.46, -3.9], ["Mo", -4.75, 11.13, 3.93], ["Mo", -3.13, 12.71, 0.01], ["Mo", -1.59, 14.27, -3.92], ["Mo", -1.61, 17.45, -3.91], ["Mo", -1.59, 11.1, 3.94], ["Mo", 1.54, 14.26, -3.93], ["Mo", -0.01, 9.54, 7.85], ["Mo", 1.58, 11.1, 3.95], ["Mo", 3.1, 12.69, 0.0], ["Mo", 4.71, 14.26, -3.93], ["Mo", 4.71, 17.42, -3.9], ["Mo", 4.73, 11.11, 3.92], ["Mo", 6.27, 12.69, 0.0], ["Mo", -4.74, 14.27, 3.93], ["Mo", -3.13, 15.86, 0.01], ["Mo", -3.14, 12.72, 7.85], ["Mo", -1.55, 14.32, 3.94], ["Mo", 0.0, 12.71, 7.85], ["Mo", 1.56, 14.26, 3.95], ["Mo", 3.11, 15.84, 0.01], ["Mo", -3.15, 19.05, 0.01], ["Mo", -3.14, 15.88, 7.85], ["Mo", -1.6, 17.46, 3.93], ["Mo", -0.01, 19.05, 0.02]]}, "notes_on_the_results": {"doubts": ["In r²SCAN the cells differ so much that the value is over 15% unsure.", "In r²SCAN, PBEsol and LDA the cells have so few levels near the Fermi level that the extrapolation is doubtful.", "Above about 300 µΩ·cm, localisation and the functionals' too small gaps matter, so the true value may be far higher. It may even be an insulator, for which this method gives a finite value too.", "The perfect crystal has few or slow carriers, which so few k-points sample poorly, so with few or weak defects the value may be off severalfold."]}, "run_times": ["relaxations with the learned potential PET-MAD, and not DFT, 4 runs (178 to 189 atoms): 43 to 90 s each on 4 vCPUs (AMD EPYC).", "PBEsol relaxation, in VASP, 4 runs (178 to 189 atoms): 218 to 1,551 s each on 32 vCPUs (AMD EPYC, Intel Xeon).", "r²SCAN single point with optical matrix elements, in VASP, 6 runs (178 to 189 atoms): 673 to 1,414 s each on 32 vCPUs (AMD EPYC, Intel Xeon).", "PBEsol single point with optical matrix elements, in VASP, 6 runs (178 to 189 atoms): 435 to 1,551 s each on 32 vCPUs (AMD EPYC, Intel Xeon).", "LDA single point with optical matrix elements, in VASP, 6 runs (178 to 189 atoms): 508 to 1,080 s each on 32 vCPUs (AMD EPYC, Intel Xeon)."]}